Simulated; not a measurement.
{"formula": "LiSr2PuO6", "space_group": "P2_1/c", "property": "refractive index and optical absorption", "method": {"name": "r²SCAN by independent particles, moved to HSE06's gap, without excitons, local fields, phonons or spin–orbit coupling", "program": "dft", "known_error": "We have no test on magnets, and in our tests on 54 other crystals with direct gaps over 1.2 eV, it missed the refractive index measured below the gap by 3% on average."}, "notes": ["In a magnet one shift for all transitions is crude, and those within an ion's own shell, which colour many such crystals, are missing. With Pu, spin–orbit coupling could lower the edge by anything from almost nothing to about 1.2 eV, and no value from this spectrum is corrected for that. If p, d or f levels of Pu form a band edge, spin–orbit coupling mixes them, which can brighten a weak or forbidden transition, though not one that parity forbids. r²SCAN misplaces the f levels of Pu, so the transitions from or to them are unreliable.", "Spin–orbit coupling, which is left out, splits a partly filled f shell, and may change the gap and this spectrum markedly.", "The onsets share the error of HSE06's gap. We have no test on such magnets, and in our tests on four magnetic dioxides of actinides HSE06 missed the measured gap by 0.3 eV on average.", "Coordinates of k are in the reciprocal axes of the conventional cell.", "The remaining notes are on the crystal's structure and ground state.", "A partly filled 5f shell has several states in r²SCAN, and a calculation can end in one that is up to 0.1 eV per atom above the lowest, with another gap and another ranking of the magnetic orders.", "r²SCAN puts the filled 5f levels of plutonium too high and the empty ones too low, so the real gap may be much wider than r²SCAN's, as it was by 1.5 to 2 eV in our tests of three dioxides.", "With spin–orbit coupling a gap in r²SCAN is usually too narrow, so it needn't be nearer the real one than the gap without.", "r²SCAN can choose the wrong magnetic order, or give one to a crystal that really has none."], "caution": "The crystal's structure or ground state is in some doubt; see the notes after the results.", "values": {"refractive_index_at_long_wavelengths": 2.1, "electronic_permittivity": 4.42, "refractive_index_at_589_nm": 2.19, "refractive_index_at_589_nm_by_polarisation": {"at 17° from c": 2.18, "along b": 2.18, "at 19° from a": 2.2}, "birefringence_at_long_wavelengths": 0.012, "birefringence_at_589_nm": 0.012, "abbe_number": 16, "onset_of_direct_absorption_at_1_per_μm_eV": 3.48, "onset_above_band_gap_eV": 0.09, "onset_of_direct_absorption_at_10_per_μm_eV": 3.63, "direct_absorption_at_589_nm_per_μm": 0, "efficiency_of_an_ideal_solar_cell_0.5_μm_thick_by_direct_absorption_percent": 1.3}, "structure": {"cell": {"a": 5.767, "b": 5.8, "c": 9.914, "beta": 125.41}, "sites": [["Li", "2a", 0, 0, 0], ["Sr", "4e", 0.2417, 0.0374, 0.7482], ["Pu", "2d", 0.5, 0, 0.5], ["O", "4e", 0.1881, 0.2016, 0.4641], ["O", "4e", 0.2606, 0.7239, 0.4601], ["O", "4e", 0.3324, 0.0183, 0.2595]], "relaxed_in": "r²SCAN", "starting_structure": "a calculated one from the Alexandria database"}, "ground_state": {"method": "r²SCAN", "program": "dft", "energy_above_hull_meV_per_atom": 0, "magnetic_order": "antiferromagnetic", "kind_of_order_is_decided_in_this_method": false}, "notes_on_the_results": {"notes": ["Every transition is moved up by 1.24 eV, which makes the least direct gap 3.43 eV, as in HSE06. The band gap in HSE06 is 3.39 eV, and without phonons nothing is absorbed between the two.", "The transition across r²SCAN's least direct gap, at the zone-boundary point k = (0.5, 0, 0), is forbidden or nearly so: its Kane energy 2|p|²/m is under 0.01 eV. The first transition at that point whose mean Kane energy is 1 eV or more lies 2.92 eV higher.", "The polarisations' onsets lie close together: their spread, from where one reaches 1 per μm to where all do, is 0.03 eV.", "Up to 10 eV, the mean ε₂, smoothed by 0.1 eV, has peaks of 4.4 at 4.3 eV, 2.5 at 5.6 eV, 6.9 at 6.3 eV and 5.3 at 7.1 eV.", "The remaining notes are on the crystal's structure and ground state.", "The ground state's moments on plutonium are the spins alone, without the orbital moments that spin–orbit coupling brings. The real moments on plutonium, and their order, may be quite different, or they may vanish.", "The magnetic order is undecided, since the lowest states are too close to rank with confidence.", "The gap depends on the order: in r²SCAN and on the same k-points, another state, with a net moment of 1.0 μB per formula unit, has a gap that is 0.10 eV narrower."]}, "run_times": {"this_property": ["HSE06 single point with band energies, 2 runs (20 atoms, 36 k-points, bands at 8 k-points, spin-polarised): 8.5 to 15 min each on 16 vCPUs (Intel Xeon).", "PBEsol+U single point, 2 runs (20 atoms, 8 k-points, spin-polarised): 20 to 25 s each on 4 vCPUs (Intel Xeon).", "PBEsol+U search for the lowest filling of the orbitals (20 atoms, 8 k-points, spin-polarised, light settings): 18 s on 4 vCPUs (Intel Xeon).", "r²SCAN single point with independent-particle optics, 2 runs (20 atoms, 150 k-points, spin-polarised): 2.5 min (1 k-point for the optics, 73 empty bands) and 28 min (103 empty bands, k·p interpolation between the k-points) on 16 vCPUs (Intel Xeon).", "Together these used 14 vCPU-hours."]}}